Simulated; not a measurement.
{"formula": "CaIrAs", "space_group": "P2_13", "property": "Mössbauer parameters", "of": {"nucleus": "193Ir"}, "method": {"name": "r²SCAN", "program": "dft", "known_error": "These runs use's own PAW data, which differ from the ground state's."}, "notes": ["Spin–orbit coupling is left out, which can move the gradients at and beside Ir. In our tests it moved some heavy elements' by next to nothing, and Bi's in Bi₂Se₃ by over half."], "structure": {"cell": {"a": 6.38}, "sites": [["Ca", "4a", 0.1131, 0.1131, 0.1131], ["Ir", "4a", 0.4246, 0.4246, 0.4246], ["As", "4a", 0.8247, 0.8247, 0.8247]], "relaxed_in": "r²SCAN", "starting_structure": "a calculated one from the Alexandria database"}, "values": {"sites": {"Ir": {"isomer_shift_mm_per_s": 0.65, "quadrupole_splitting_mm_per_s": 3.41, "Vzz_1e21_V_per_m2": 22.1, "asymmetry": 0, "Vzz_axis": "along ⟨111⟩"}}}, "ground_state": {"method": "r²SCAN", "program": "dft", "energy_above_hull_meV_per_atom": 34, "magnetic_order": "none"}, "notes_on_the_results": {"notes": ["The parameters are for atoms at rest. Velocities are for the γ ray of 73 keV. The splitting has the sign of eQVzz, for the ground level's tabulated quadrupole moment Q of +751 mb (Stone, IAEA, INDC(NDS)-0833, 2021).", "By Löwdin's projections in the DFT code, Ir's d orbitals hold 8.23 electrons, and dxy + dx²−y² − (dxz + dyz)/2 − dz² is −0.39, with z along the axis of Vzz. These counts move charge from anions to cations, so they compare only between sites with like neighbours, and to about 0.03 electron. A positive imbalance makes Vzz more positive, but uneven p orbitals, which aren't counted, often outweigh it.", "The isomer shift is against Ir metal, from the density at the nucleus by a straight line that is fitted to the measured shifts of 7 sites. So few sites make the known error itself unsure, and five of them are complex ions, which we calculated in salts of our own choice."]}, "run_times": {"this_property": ["r²SCAN single point with electric field gradients (12 atoms, 686 k-points): 64 s on 4 vCPUs (Intel Xeon).", "r²SCAN single point with electric field gradients on a coarser k-mesh as a check (12 atoms, 432 k-points): 30 s on 4 vCPUs (Intel Xeon).", "r²SCAN single point (12 atoms, 432 k-points): 53 s on 4 vCPUs (Intel Xeon).", "Together these used 9.8 vCPU-minutes."]}}